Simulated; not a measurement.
{"formula": "Cs2Sc2NpS6", "space_group": "C2/m", "property": "magnetic ground state among collinear orders", "method": {"name": "r²SCAN+rVV10", "program": "dft", "known_error": "On compounds of Ce, Yb and the actinides in our tests, it told rightly whether a magnet has a net moment or is an antiferromagnet in 29 of 41, and gave moments to 30 of 43 that have no magnetic order."}, "notes": ["The moments are spins alone, and a site's is that within a sphere whose radius is about 0.4 of its atom's shortest bond.", "The values with spin–orbit coupling rest on a further run, with no atom moved and the spins started along c. All the others leave it out. A small change in an actinide's spin doesn't show that the coupling matters little.", "A partly filled 5f shell has several states in r²SCAN, and a calculation can end in one that is up to 0.1 eV per atom above the lowest, with another gap and another ranking of the magnetic orders.", "The moments on neptunium are the spins alone, without the orbital moment, which opposes the spin and is usually as large or larger. The real moments on neptunium, and their order, may be quite different, or they may vanish.", "r²SCAN puts the filled 5f levels of neptunium too high and the empty ones too low, so the real gap may be much wider than r²SCAN's.", "With spin–orbit coupling a gap in r²SCAN+rVV10 is usually too narrow, so it needn't be nearer the real one than the gap without."], "caution": "Some of these results are doubtful; see the notes after them.", "structure": {"cell": {"a": 6.658, "b": 11.584, "c": 8.44, "beta": 105.23}, "sites": [["Cs", "4g", 0, 0.1664, 0], ["Sc", "4h", 0, 0.3334, 0.5], ["Np", "2c", 0, 0, 0.5], ["S", "4i", 0.2855, 0, 0.3254], ["S", "8j", 0.2288, 0.1711, 0.6737]], "relaxed_in": "r²SCAN+rVV10", "starting_structure": "a calculated one from the Alexandria database"}, "values": {"magnetic_order": "antiferromagnetic", "kind_of_order_is_decided_in_this_method": false, "net_moment_μB_per_formula_unit": 0.0, "site_moments_μB": {"Np": [2.92, -2.92]}, "with_spin_orbit": {"sizes_of_spin_moments_μB": {"Np": 2.76}}, "without_it_on_the_same_k_points": {"sizes_of_spin_moments_μB": {"Np": 2.92}}, "list_of_orders": [{"order": "the ground state's order (spins opposed in all of the Np–Np pairs at 6.64 Å, half at 6.66 Å and all at 8.47 Å)", "energy_meV_per_magnetic_atom": -0.8}, {"order": "spins opposed in all of the Np–Np pairs at 6.64 Å, half at 6.66 Å and none at 8.47 Å", "energy_meV_per_magnetic_atom": -0.8}, {"order": "spins opposed in none of the Np–Np pairs at 6.64 Å, none at 6.66 Å and all at 8.47 Å", "energy_meV_per_magnetic_atom": -0.1}, {"order": "parallel spins", "energy_meV_per_magnetic_atom": 0}]}, "ground_state": {"method": "r²SCAN+rVV10", "program": "dft", "energy_above_hull_meV_per_atom": 0}, "notes_on_the_results": {"notes": ["By their coarse meshes of k-points, the list's energies can be several meV off.", "The magnetic order is undecided, since the orders that were compared may have ended in different structures or states. The values are for the one that ends lowest. Spins are opposed in all of the Np–Np pairs at 6.66 Å and in half at 6.68 Å. The spins form alternating (1 1 −1) layers, 5.2 Å apart. With its spins parallel, the net moment is 3.00 μB per formula unit, which counts the spin outside the spheres too.", "This is the lowest state found from seven collinear starts. The list's distances and energies, per Np, are from rougher runs with fewer k-points, on the structure relaxed from parallel spins. With the two compared states relaxed and with the full k-points, this state lies 243 meV per Np below parallel spins. The list leaves out further states, from +0.6 up.", "The spins lie far apart for so large a coupling. So the final difference probably comes from a distortion or a state that only one of the orders reached."]}}